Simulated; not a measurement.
{"material": "amorphous SiO₂/largely crystalline HfO₂ with an oxide layer of 75% Ti and 25% Yb", "family": "dipole layers between amorphous silica and largely crystalline hafnia", "design": {"dopant": "Ti", "codopant": "Yb", "share": 25}, "added_cations_1e14_per_cm2": {"Ti": 5.44, "Yb": 1.81}, "method": "Learned potentials made this structure. NEP89 quenched the two films, and PET-MAD relaxed them, and then, with every mass set to 25 u, melted the middle of the stack at 5000 K, held it at 3200 K for 4.5 ps, cooled it to 1400 K in 9 ps and then to 100 K, and relaxed it. r²SCAN in VASP at 420 eV (PAW, Γ point, dipole correction) then relaxed it for up to 12 steps, towards 0.12 eV/Å. Atoms tagged 0 stayed where the potentials put them, and those tagged 2 moved as one body. A threshold shift is the vacuum step of a blank, which is the same stack with a layer of HfO₂, less this stack's. The learned potential is poor for open 4f shells, so it melted Lu in place of Yb, and only the DFT relaxation tells the two apart. There Yb is trivalent, with its 4f electrons held in the core, so their levels are left out of the gap. Our DFT code has no PAW file of Eu, Gd or Yb with 4f in the core, so VASP calculated these cells. The undoped ones are our DFT code's.", "check_against_measurements": "This method missed its check: for six elements, differences between mean shifts were 0.32 V off, where 0.25 was allowed and predicting no change gives 0.44. That supports a large change's direction, and not its size. The other quantities are unchecked. Measured with Ti alone, in other stacks: about +0.25 V for 1 nm of its oxide (Maeng et al., Applied Physics Letters 96, 082905, 2010). No measured shift was compared for Yb.", "limits": "There is no silicon channel, gate metal or fixed charge, and the layer was put at the interface by hand. The potentials have no explicit long-range electrostatics. PET-MAD's energies favour large dipoles more than r²SCAN's do, so it probably exaggerates differences between layers. The slab's free faces can set its gap. The melt's height is fixed by an assumed volume for each oxide, which the added thickness mostly repeats.", "note": "This is one small glass. Its step scatters from glass to glass by 0.6 to 1.2 V, depending on the layer, so only the mean of many is a prediction. A state's shares are of its weight inside VASP's PAW spheres, and another division would give other shares.", "zero_of_the_shifts": "The blank only adds HfO₂ to HfO₂, which should shift nothing, yet its vacuum step lies 0.26 ± 0.05 V from that of the stack with no layer, for an unknown cause. So the zero of these shifts is unsure by about that much, and those from the blank were mostly more negative than the measured ones. This layer's mean shift is negative from the blank and positive from the stack with no layer, so the calculation doesn't show which way it moves a threshold.", "threshold_shift_of_all_cells_V": {"mean": -0.087, "standard_error": 0.07, "cells": 126, "mean_from_the_stack_with_no_layer": 0.182}, "r2SCAN": {"vacuum_step_hafnia_less_silica_eV": -0.619, "slab_gap_eV": 2.335, "highest_filled_state_shares": {"Si": 0.0, "O": 0.94, "Hf": 0.06, "Ti": 0.0, "Yb": 0.0}, "lowest_empty_state_shares": {"Si": 0.0, "O": 0.09, "Hf": 0.01, "Ti": 0.89, "Yb": 0.01}, "threshold_shift_V": -1.164, "largest_force_left_eV_per_angstrom": 0.07, "dopants": {"Ti": {"effective_coordination_number": 4.5, "oxygen_bond_angstrom": 1.882, "share_of_its_oxygens_on_Si": 0.52, "share_of_its_oxygens_on_Hf": 0.52}, "Yb": {"effective_coordination_number": 5.98, "oxygen_bond_angstrom": 2.248, "share_of_its_oxygens_on_Si": 0.55, "share_of_its_oxygens_on_Hf": 0.45}}, "Si_O_Si_bridges": 39, "oxygens_on_one_Si": 18, "O_O_bonds": 0}, "structure_from_the_learned_potentials": {"cell_angstrom": [10.5, 10.5, 29.0], "elements": "Si Si Si O O Si O Si O O O O O Si O Si O Si O O O Si O O Si O O O O O Si Si Si O Si Si O Si O O O O Si O Si O O O O O Si Si O O O Si Si O O O Si O O Si O O O O O O O O O O Hf O Hf Hf Hf O O Hf O O O O O O Hf Hf O Hf Hf O O Hf Hf O O Hf Hf Hf O O O Hf O Hf O Hf Hf O O O O O Hf O O Hf O O O O O O O O O O Hf O O O O O Hf O O Hf O O O Hf O O Ti O O O Yb Ti Ti O O O Ti O Ti O Ti Yb O O O O O", "tags": "01111111100001010101110111110010001100111110011111000000000100001001011121112222112112211221212212122121211122121112112211112121121122212122222111111111111111111111111", "positions_angstrom": [[6.223, 4.49, 6.601], [6.184, 4.233, 9.714], [8.477, 2.553, 10.724], [4.721, 3.542, 15.738], [7.028, 7.854, 11.141], [1.349, 5.742, 10.717], [1.04, 4.936, 9.359], [7.142, 9.16, 12.096], [0.4, 8.88, 11.604], [4.187, 0.811, 5.95], [7.568, 8.087, 6.052], [6.368, 3.982, 8.129], [7.666, 4.291, 5.853], [3.482, 7.655, 11.065], [9.73, 7.758, 7.533], [2.931, 1.095, 11.33], [4.166, 2.169, 8.145], [0.233, 3.438, 16.588], [9.373, 4.705, 7.787], [8.914, 2.046, 12.225], [3.814, 7.387, 12.601], [2.887, 0.233, 14.373], [4.89, 8.663, 6.405], [8.446, 6.43, 13.1], [7.422, 5.945, 14.235], [4.641, 4.171, 10.202], [6.833, 5.679, 9.944], [6.954, 10.336, 10.959], [3.679, 10.112, 8.244], [10.27, 10.38, 7.261], [7.457, 0.105, 9.428], [9.988, 9.17, 8.275], [6.169, 7.696, 6.861], [6.127, 0.39, 8.426], [6.263, 7.166, 9.923], [3.624, 3.924, 11.441], [9.416, 6.224, 5.504], [9.2, 7.764, 5.998], [9.648, 3.497, 10.157], [2.54, 5.097, 11.604], [3.012, 9.109, 14.437], [8.679, 9.18, 12.694], [1.465, 9.308, 10.447], [8.571, 9.499, 8.952], [10.389, 3.931, 8.8], [4.669, 7.149, 10.14], [8.406, 1.407, 9.581], [7.014, 3.242, 10.702], [3.058, 9.212, 10.837], [1.229, 0.416, 14.513], [9.216, 4.729, 6.157], [3.746, 9.859, 6.624], [6.428, 7.874, 8.484], [5.076, 3.48, 5.995], [2.205, 9.547, 6.083], [0.645, 10.102, 5.928], [0.906, 2.618, 6.258], [0.977, 9.071, 8.895], [0.717, 1.18, 5.456], [4.485, 3.771, 12.798], [3.995, 2.358, 6.524], [5.842, 6.102, 6.563], [2.51, 2.918, 6.132], [4.596, 0.791, 8.907], [4.3, 0.916, 10.464], [0.59, 2.769, 7.878], [10.373, 3.712, 5.581], [1.445, 0.48, 10.851], [10.183, 8.895, 5.232], [5.89, 6.473, 14.128], [3.21, 0.75, 12.863], [2.085, 7.152, 10.353], [9.671, 4.676, 21.945], [2.886, 1.991, 18.333], [6.098, 0.346, 15.862], [9.253, 7.135, 18.501], [0.922, 0.541, 22.238], [6.171, 8.45, 23.335], [2.667, 3.203, 23.338], [6.171, 9.924, 21.946], [5.251, 3.44, 18.975], [9.62, 1.462, 19.456], [6.17, 1.951, 21.753], [1.157, 0.888, 20.0], [4.409, 0.568, 20.062], [4.419, 1.906, 23.71], [0.921, 1.912, 23.711], [1.74, 9.744, 17.152], [6.104, 1.623, 19.465], [9.671, 3.205, 23.338], [2.672, 9.926, 21.952], [9.732, 5.256, 19.404], [6.168, 3.202, 23.337], [4.33, 5.749, 17.686], [0.921, 7.16, 23.711], [9.674, 8.454, 23.34], [2.863, 10.284, 18.861], [2.671, 1.954, 21.752], [3.931, 8.471, 18.364], [4.42, 0.54, 22.237], [4.418, 5.788, 22.231], [8.118, 7.908, 16.912], [6.174, 7.2, 21.748], [4.498, 6.039, 20.164], [7.917, 1.907, 23.709], [1.747, 8.029, 15.713], [1.667, 7.059, 17.572], [0.303, 8.42, 18.46], [7.922, 7.157, 23.704], [0.92, 5.793, 22.235], [6.054, 5.376, 19.039], [0.917, 4.354, 23.764], [8.05, 2.712, 18.746], [0.871, 6.151, 20.082], [2.573, 4.544, 19.029], [4.419, 4.348, 23.759], [3.577, 3.764, 17.395], [6.958, 4.679, 17.3], [9.677, 1.956, 21.754], [2.672, 8.452, 23.338], [9.846, 4.544, 17.482], [9.634, 3.383, 15.331], [0.56, 7.513, 14.107], [7.846, 0.699, 20.135], [7.919, 4.349, 23.76], [7.853, 5.397, 20.049], [9.673, 9.926, 21.951], [6.464, 7.229, 17.971], [7.883, 9.804, 16.304], [6.17, 4.673, 21.946], [2.762, 6.704, 19.364], [6.439, 1.763, 13.985], [4.422, 7.155, 23.704], [2.67, 7.203, 21.751], [9.681, 7.206, 21.752], [10.191, 8.441, 16.428], [7.92, 5.788, 22.233], [1.845, 8.74, 19.69], [2.668, 4.676, 21.949], [7.92, 0.538, 22.238], [4.423, 9.596, 23.762], [7.919, 9.598, 23.763], [0.923, 9.602, 23.768], [2.067, 2.84, 19.95], [5.98, 9.158, 13.232], [4.082, 0.763, 15.328], [4.793, 7.54, 17.086], [0.061, 6.116, 11.586], [7.248, 4.275, 14.18], [2.641, 2.672, 11.201], [10.116, 0.129, 16.282], [8.147, 3.466, 17.086], [8.316, 2.339, 14.272], [0.16, 3.366, 19.749], [9.785, 10.173, 18.466], [8.058, 6.512, 15.601], [5.54, 3.377, 14.195], [1.771, 3.768, 16.391], [9.946, 7.421, 12.718], [5.524, 8.781, 15.863], [4.733, 7.925, 14.101], [10.27, 0.252, 12.68], [5.748, 0.764, 17.718], [10.361, 2.023, 17.37], [9.163, 0.807, 14.43], [7.535, 2.053, 16.065], [3.611, 7.106, 15.598]]}, "structure_after_r2SCAN": {"cell_angstrom": [10.5, 10.5, 29.0], "elements": "Si Si Si O O Si O Si O O O O O Si O Si O Si O O O Si O O Si O O O O O Si Si Si O Si Si O Si O O O O Si O Si O O O O O Si Si O O O Si Si O O O Si O O Si O O O O O O O O O O Hf O Hf Hf Hf O O Hf O O O O O O Hf Hf O Hf Hf O O Hf Hf O O Hf Hf Hf O O O Hf O Hf O Hf Hf O O O O O Hf O O Hf O O O O O O O O O O Hf O O O O O Hf O O Hf O O O Hf O O Ti O O O Yb Ti Ti O O O Ti O Ti O Ti Yb O O O O O", "tags": "01111111100001010101110111110010001100111110011111000000000100001001011121112222112112211221212212122121211122121112112211112121121122212122222111111111111111111111111", "positions_angstrom": [[6.223, 4.49, 6.601], [6.142, 4.237, 9.705], [8.449, 2.56, 10.671], [4.617, 3.446, 15.618], [6.773, 7.886, 11.167], [1.288, 5.762, 10.666], [1.044, 4.954, 9.299], [7.042, 9.18, 12.099], [0.323, 8.862, 11.565], [4.187, 0.811, 5.95], [7.568, 8.087, 6.052], [6.368, 3.982, 8.129], [7.666, 4.291, 5.853], [3.448, 7.642, 10.982], [9.73, 7.758, 7.533], [2.863, 1.104, 11.273], [4.166, 2.169, 8.145], [0.121, 3.336, 16.427], [9.373, 4.705, 7.787], [8.874, 2.023, 12.156], [3.837, 7.332, 12.485], [2.775, 0.176, 14.281], [4.89, 8.663, 6.405], [8.33, 6.36, 12.976], [7.332, 5.859, 14.125], [4.585, 4.17, 10.138], [6.768, 5.689, 9.966], [6.96, 10.364, 10.951], [3.679, 10.112, 8.244], [10.27, 10.38, 7.261], [7.455, 0.108, 9.414], [9.988, 9.17, 8.275], [6.169, 7.696, 6.861], [6.127, 0.39, 8.426], [6.157, 7.158, 9.898], [3.535, 3.917, 11.347], [9.416, 6.224, 5.504], [9.2, 7.764, 5.998], [9.643, 3.503, 10.15], [2.478, 5.111, 11.542], [2.89, 9.049, 14.288], [8.603, 9.105, 12.625], [1.436, 9.263, 10.449], [8.571, 9.499, 8.952], [10.389, 3.931, 8.8], [4.545, 7.112, 9.96], [8.385, 1.427, 9.518], [6.982, 3.24, 10.674], [3.034, 9.211, 10.836], [1.113, 0.346, 14.413], [9.216, 4.729, 6.157], [3.746, 9.859, 6.624], [6.428, 7.874, 8.484], [5.076, 3.48, 5.995], [2.205, 9.547, 6.083], [0.645, 10.102, 5.928], [0.906, 2.618, 6.258], [0.977, 9.071, 8.895], [0.717, 1.18, 5.456], [4.376, 3.716, 12.701], [3.995, 2.358, 6.524], [5.842, 6.102, 6.563], [2.51, 2.918, 6.132], [4.596, 0.791, 8.907], [4.269, 0.913, 10.459], [0.59, 2.769, 7.878], [10.373, 3.712, 5.581], [1.392, 0.446, 10.82], [10.183, 8.895, 5.232], [5.822, 6.443, 14.053], [3.114, 0.804, 12.818], [1.995, 7.198, 10.34], [9.533, 4.562, 21.74], [2.763, 1.891, 18.172], [6.001, 0.24, 15.686], [9.13, 7.007, 18.336], [0.784, 0.428, 22.032], [6.033, 8.336, 23.129], [2.529, 3.089, 23.132], [6.033, 9.81, 21.74], [5.121, 3.334, 18.816], [9.49, 1.364, 19.296], [6.033, 1.837, 21.547], [1.029, 0.79, 19.816], [4.276, 0.464, 19.873], [4.281, 1.793, 23.505], [0.783, 1.798, 23.505], [1.62, 9.647, 17.007], [5.973, 1.514, 19.291], [9.533, 3.091, 23.132], [2.534, 9.812, 21.746], [9.598, 5.136, 19.242], [6.03, 3.088, 23.131], [4.2, 5.647, 17.524], [0.783, 7.046, 23.505], [9.536, 8.34, 23.134], [2.71, 10.181, 18.718], [2.533, 1.84, 21.546], [3.796, 8.373, 18.268], [4.283, 0.426, 22.031], [4.281, 5.674, 22.025], [7.999, 7.803, 16.786], [6.036, 7.086, 21.543], [4.347, 5.917, 19.981], [7.779, 1.793, 23.503], [1.636, 7.968, 15.598], [1.546, 6.976, 17.412], [0.157, 8.313, 18.311], [7.784, 7.043, 23.498], [0.782, 5.679, 22.029], [5.924, 5.269, 18.897], [0.779, 4.24, 23.558], [7.94, 2.635, 18.615], [0.736, 6.033, 19.893], [2.439, 4.442, 18.845], [4.281, 4.234, 23.553], [3.458, 3.647, 17.247], [6.796, 4.579, 17.158], [9.539, 1.842, 21.548], [2.534, 8.338, 23.132], [9.731, 4.442, 17.324], [9.553, 3.288, 15.152], [0.454, 7.442, 14.007], [7.715, 0.603, 19.945], [7.781, 4.235, 23.554], [7.718, 5.289, 19.87], [9.535, 9.812, 21.745], [6.354, 7.117, 17.837], [7.766, 9.69, 16.151], [6.032, 4.56, 21.74], [2.618, 6.593, 19.196], [6.331, 1.667, 13.852], [4.284, 7.041, 23.498], [2.532, 7.089, 21.545], [9.544, 7.092, 21.546], [10.062, 8.359, 16.297], [7.782, 5.674, 22.027], [1.681, 8.638, 19.528], [2.53, 4.562, 21.743], [7.783, 0.424, 22.032], [4.285, 9.483, 23.556], [7.782, 9.484, 23.557], [0.785, 9.488, 23.562], [1.939, 2.751, 19.77], [5.929, 9.243, 13.283], [3.971, 0.676, 15.251], [4.67, 7.441, 16.992], [-0.042, 6.096, 11.473], [7.144, 4.196, 14.051], [2.55, 2.671, 11.063], [9.951, 0.03, 16.146], [8.02, 3.384, 16.953], [8.22, 2.269, 14.146], [0.038, 3.261, 19.566], [9.653, 10.069, 18.323], [7.986, 6.39, 15.499], [5.439, 3.273, 14.076], [1.664, 3.656, 16.232], [9.826, 7.385, 12.63], [5.384, 8.712, 15.779], [4.647, 7.881, 14.05], [10.199, 0.212, 12.605], [5.688, 0.675, 17.542], [10.234, 1.926, 17.212], [9.041, 0.708, 14.299], [7.435, 1.96, 15.922], [3.497, 7.053, 15.462]]}, "run_times": ["melt and quench of 2 cells with the learned potential PET-MAD, 64 runs (167 atoms): 2,597 to 5,814 s each on 4 vCPUs (AMD EPYC, Intel Xeon).", "r²SCAN relaxation in VASP, 128 runs (167 atoms): 1,083 to 16,173 s each on 16 vCPUs (AMD EPYC, Intel Xeon).", "HSE06 single point in VASP, 4 runs (167 atoms): 1,856 to 2,210 s each on 16 vCPUs (AMD EPYC, Intel Xeon)."]}